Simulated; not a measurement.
{"formula": "C5H5AgN2O2", "space_group": "P2_1/c", "property": "effective masses", "method": {"name": "r²SCAN+rVV10 without spin–orbit coupling or phonons, as the bare bands' conductivity masses, averaged over each edge's carriers at 300 K", "program": "The DFT code and BoltzTraP2 26.3.1"}, "notes": ["A carrier's mass is the harmonic mean over directions.", "The distance to the next band is the least at one k-point, among the states within 0.1 eV of the edge.", "Values are capped at 50 mₑ. A heavier mass is only rough, and the interpolation's noise can make it far too light.", "Coordinates of k are in the reciprocal axes of the conventional cell.", "The remaining notes are on the crystal's structure and ground state.", "r²SCAN+rVV10 puts Cu's and Ag's filled d levels too high, so such a compound's gap is typically 0.6 to 1.1 eV too narrow, and can close."], "caution": "Some of these results are doubtful; see the notes after them.", "structure": {"cell": {"a": 8.818, "b": 12.943, "c": 5.13, "beta": 105.57}, "sites": [["Ag", "4e", 0.2286, 0.1875, 0.312], ["C", "4e", 0.0097, 0.1281, 0.8155], ["C", "4e", 0.1296, 0.5947, 0.9143], ["C", "4e", 0.339, 0.5707, 0.6673], ["C", "4e", 0.4048, 0.6582, 0.0484], ["C", "4e", 0.4948, 0.5969, 0.7277], ["O", "4e", 0.012, 0.6601, 0.4652], ["O", "4e", 0.1415, 0.1193, 0.7667], ["N", "4e", 0.2839, 0.6105, 0.8722], ["N", "4e", 0.4654, 0.1515, 0.5337], ["H", "4e", 0.1158, 0.5124, 0.9535], ["H", "4e", 0.1237, 0.6366, 0.0959], ["H", "4e", 0.2631, 0.5279, 0.503], ["H", "4e", 0.394, 0.694, 0.232], ["H", "4e", 0.4194, 0.0831, 0.8834]], "relaxed_in": "r²SCAN+rVV10", "starting_structure": "a measured one from the Crystallography Open Database"}, "values": {"electron_mass_mₑ": 3.4, "electron_masses_by_direction_mₑ": {"at 6° from the normal to the ab plane": 2.6, "at 6° from a": 3.5, "along b": 5.0}, "electron_mass_within_layers_mₑ": 3.0, "electron_density_of_states_mass_mₑ": 3.6, "effective_density_of_conduction_states_at_300_K_per_cm3": 1.7e+20, "conduction_bottom_at": "zone-boundary point k = (0.5, 0, 0)", "distance_to_the_next_conduction_band_eV": 0.0, "hole_mass_mₑ": 3.7, "hole_masses_by_direction_mₑ": {"at 3° from c": 2.2, "at 3° from the normal to the bc plane": 3.1, "along b": "over 50"}, "hole_mass_within_layers_mₑ": 2.5, "hole_density_of_states_mass_mₑ": 8.4, "effective_density_of_valence_states_at_300_K_per_cm3": 6.1e+20, "valence_top_at": "near k = (0.01, 0.17, −0.35)", "distance_to_the_next_valence_band_eV": 0.0}, "ground_state": {"method": "r²SCAN+rVV10", "program": "dft", "energy_above_hull_meV_per_atom": 234, "magnetic_order": "none"}, "notes_on_the_results": {"notes": ["Holes, whose edge lies at a point near k = (0.01, 0.17, −0.35): 2.16 mₑ at 3° from c, 3.11 at 3° from the normal to the bc plane and 62 along b, with a harmonic mean of 3.74. Within the layers the mass runs from 2.16 mₑ at 3° from c to 3.11 at 3° from the normal to the bc plane, with a harmonic mean of 2.55. Their density-of-states mass, with all bands and valleys, is 8.42 mₑ. At the edge's own wavevector, the next band lies 0.02 eV lower. Among the states within 0.1 eV of the edge, that vertical distance falls to zero.", "The remaining notes are on the crystal's structure and ground state.", "Its volume ends 6% smaller than in the measured structure from which it began. The calculation leaves out thermal and zero-point expansion."], "on_the_method": {"known_error": "We have no test on bands as narrow as its electrons' and holes', whose masses depend strongly on the functional, and whose real carriers often hop as small polarons."}}, "run_times": {"this_property": ["r²SCAN+rVV10 single point with band energies, 7 runs (60 atoms, 16 k-points): from 11 s (bands at 1 k-point) to 58 s (bands at 320 k-points) on 16 vCPUs (AMD EPYC), summing to 4.3 min.", "BoltzTraP2, band interpolation and Boltzmann transport (60 atoms, 9 bands, 575 irreducible k-points): 18 s on 4 vCPUs (AMD EPYC).", "Together these used 69 vCPU-minutes."]}}